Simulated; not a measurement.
{"formula": "RbKAuAs", "space_group": "Ama2", "property": "relaxed structure and formation energy", "method": {"name": "r²SCAN+rVV10", "program": "dft"}, "notes": ["A learned potential took the relaxation's first steps, and DFT finished it. No distortion of lower symmetry was looked for, except any that an order of spins or orbitals brings, so the crystal may be unstable against one.", "The values with spin–orbit coupling rest on a further run, with no atom moved. All the others leave it out.", "The hull is built from a list of measured and predicted phases of these elements, in the same method. Most of those were relaxed by a learned potential and then loosely by DFT, which in a few left the potential's cell as it was.", "In our tests the cohesive energies of 22 transition metals missed by 0.4 eV per atom on average, and a compound carries its elements' errors in proportion.", "The formation energy is relative to bcc Rb, bcc K, fcc Au and grey As.", "The gap in r²SCAN+rVV10 is typically 20 to 30% too narrow, by our tests."], "caution": "Some of these results are doubtful; see the notes after them.", "structure": {"cell": {"a": 6.271, "b": 7.652, "c": 10.105}, "sites": [["Rb", "4b", 0.25, 0.1518, 0], ["K", "4b", 0.25, 0.1527, 0.3421], ["Au", "4a", 0, 0, 0.6751], ["As", "4b", 0.25, 0.2545, 0.6686]], "relaxed_in": "r²SCAN+rVV10", "before_relaxation": {"source": "a calculated one from the Open Quantum Materials Database", "space_group": "Ama2", "cell": {"a": 6.535, "b": 7.723, "c": 10.333}, "sites": [["Rb", "4b", 0.25, 0.152, 0], ["K", "4b", 0.25, 0.1525, 0.3455], ["Au", "4a", 0, 0, 0.6752], ["As", "4b", 0.25, 0.2507, 0.6691]]}}, "values": {"formation_energy_eV_per_atom": -0.588, "energy_above_hull_meV_per_atom": 6, "cohesive_energy_eV_per_atom": 2.74, "band_gap_eV": 1.25, "gap_is_direct": true, "least_direct_gap_eV": 1.25, "density_g_per_cm3": 5.43, "volume_Å3_per_atom": 30.3, "magnetic_order": "none", "formation_energy_with_spin_orbit_eV_per_atom": -0.584, "band_gap_with_spin_orbit_eV": 1.16, "least_direct_gap_with_spin_orbit_eV": 1.16, "dimensions_of_bonding": 3, "is_polar": true, "nearest_neighbours_Å": {"Au–As": 2.5, "K–As": 3.39, "Rb–As": 3.44}, "neighbours": {"Rb": "4 As (1 at 3.44, 1 at 3.48 and 2 at 3.64 Å), 1 K at 3.46 Å and 2 Au at 3.56 Å [RbAs₄, with angles of 87, 114, 119 and 132°]", "K": "4 As (1 at 3.39, 1 at 3.52 and 2 at 3.66 Å), 1 Rb at 3.46 Å and 2 Au at 3.52 Å [KAs₄, with angles of 86, 115, 118 and 133°]", "Au": "2 As at 2.50 Å (177° apart) and 2 Au at 3.14 Å", "As": "2 Au at 2.50 Å (78° apart), 4 K (1 at 3.39, 1 at 3.52 and 2 at 3.66 Å) and 4 Rb (1 at 3.44, 1 at 3.48 and 2 at 3.64 Å)"}, "shortest_distances_of_other_pairs_Å": {"Rb–Rb": 3.9, "K–K": 3.91}, "lowest_mixture_of_other_formulas": [{"formula": "K2AuAs", "space_group": "Cmcm", "share_of_atoms": 0.5, "formation_energy_eV_per_atom": -0.603, "structure_is_by_analogy": true}, {"formula": "Rb2AuAs", "space_group": "Cmcm", "share_of_atoms": 0.5, "formation_energy_eV_per_atom": -0.584, "structure_is_by_analogy": true}], "energy_above_that_mixture_meV_per_atom": 6}, "notes_on_the_results": {"notes": ["Another structure of this formula, one from OQMD in space group P2_1/m, lies 3 meV per atom below the crystal, which counts as a tie, and has nearly the same volume.", "No moments survive from a start with parallel spins.", "The band gap is direct, at Γ."], "on_the_method": {"known_error": "On compounds with a large volume per atom in our tests, it missed measured formation enthalpies by 0.06 eV per atom and volumes by 1.7% on average. Its competing phases and elements may have used any of our builds. Put on one zero, their energies agreed within 0.13 meV per atom in nine of ten, but about one magnetic run in fifty ended in another state."}}, "run_times": {"relaxation_and_ground_state": ["The learned potential PET-MAD, first guess at the structure, which DFT may not use (8 atoms): 14 s on 4 vCPUs (Intel Xeon).", "r²SCAN+rVV10 single point, 3 runs (8 atoms): from 15 s (36 k-points) to 29 s (150 k-points) on 4 vCPUs (Intel Xeon), summing to 67 s.", "r²SCAN+rVV10 relaxation (8 atoms, 36 k-points, 6 steps): 27 s on 4 vCPUs (Intel Xeon).", "r²SCAN+rVV10 single point with band energies, 2 runs (8 atoms, 36 k-points): 16 s (bands at 4 k-points) and 47 s (bands at 70 k-points) on 4 vCPUs (Intel Xeon).", "r²SCAN+rVV10+SOC single point with band energies (8 atoms, 36 k-points, bands at 11 k-points): 13 s on 16 vCPUs (Intel Xeon).", "Together these used 15 vCPU-minutes."]}}